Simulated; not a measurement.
{"formula": "Ba2RhCuZn6", "space_group": "Fm-3m", "property": "optical response and colour of a metal", "method": {"name": "r²SCAN", "program": "dft", "known_error": "In our tests on 21 metals, its reflectance near 633 nm missed the measured one by 4 percentage points in the median, but by 19 to 28 in copper, TiN and AuAl₂, and in an earlier test by 38 in VN."}, "notes": ["The spectrum is that of independent particles, without local fields or spin–orbit coupling. The free electrons' damping isn't calculated, but taken as 0.1 eV. The transitions between bands are smeared by 0.1 eV, and their lifetimes, which would smooth peaks and dips, are left out.", "A reflectance is a flat surface's at normal incidence, and the colour is that of its mirror reflection in daylight. They and ε are means over polarisations. The film is free-standing and has that mean ε, and the sunlight is AM1.5G. The sphere is far smaller than the wavelength, and a value for a range is a mean over photon energy.", "The lowest plasmon is taken as the first energy at which ε₁ rises through zero with an ε₂ under 2, or under 5 if that zero is sharp. The strongest peak of energy loss can lie far higher. Over 8 eV ε₁ often grazes zero, so the plasmon can be many eV wide, and another zero could have counted. Its energy hasn't been tested against measurement."], "structure": {"cell": {"a": 9.623}, "sites": [["Ba", "8c", 0.25, 0.25, 0.25], ["Rh", "4a", 0, 0, 0], ["Cu", "4b", 0.5, 0.5, 0.5], ["Zn", "24e", 0.253, 0, 0]], "relaxed_in": "r²SCAN", "starting_structure": "a calculated one from the Alexandria database"}, "values": {"unscreened_plasma_energy_of_free_electrons_eV": 2.44, "lowest_plasmon_eV": 10.69, "interband_onset_eV": null, "reflectance_percent": {"450 nm": 59, "550 nm": 45, "633 nm": 44, "650 nm": 45}, "permittivity_at_633_nm": {"ε1": 6.2, "ε2": 15}, "interband_ε2": {"0.5 eV": 37, "0.75 eV": 43, "1 eV": 14, "1.25 eV": 9.2, "1.5 eV": 12, "2 eV": 15, "3 eV": 11, "5 eV": 6.2}, "colour_CIELAB": {"L*": 74, "a*": 0, "b*": -12, "C*": 12}, "sunlight_absorbed_by_an_opaque_piece_percent": 51, "daylight_through_a_10_nm_film_percent": 26, "absorption_of_a_small_sphere_in_water_um2_per_um3": {"400 to 700 nm": 14, "700 to 1350 nm": 7.7}, "mean_interband_ε2_from_800_to_2500_nm": 22}, "ground_state": {"method": "r²SCAN", "program": "dft", "energy_above_hull_meV_per_atom": 56, "magnetic_order": "none"}, "notes_on_the_results": {"notes": ["The mean ε₁ first rises through zero at 0.48 eV, but with an ε₂ of 41 that is too damped to count as a plasmon. The lowest zero that is sharp, or has little loss, is the plasmon at 10.69 eV.", "Up to 8 eV, the mean ε₂ of the transitions between bands has a local peak of 24 at 2.5 eV. It is already over 1 at 0.3 eV, the lowest energy that is looked at, so no onset is given. A clear window, in which it stays under 1 just above the plasmon, is looked for only where the plasmon lies under 5 eV.", "Between 0.5 and 5 eV, a small sphere of it in water absorbs with its most prominent peak at 1.13 eV, where its cross-section for each volume is 12 μm² per μm³ and ε is −1.4 + 10i. By 5 eV that cross-section has risen further, to 81. The sphere's plasmon needs ε₁ near −3.5 and a small ε₂."]}, "run_times": {"this_property": ["r²SCAN single point with independent-particle optics (10 atoms, 7×7×7 k-mesh, 143 bands, k·p interpolation between the k-points): 62 s on 4 vCPUs (AMD EPYC)."]}}